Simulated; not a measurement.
{"formula": "RaBiO2Br", "space_group": "Cmcm", "property": "band gap", "method": {"name": "HSE06, without phonons or spin–orbit coupling, but for the values that name the coupling", "program": "dft", "known_error": "In our tests on 56 compounds of Tl, Pb or Bi, HSE06 without spin–orbit coupling missed the measured gap by 0.5 eV on average, and was usually too wide."}, "notes": ["HSE06's band edges were sought on its k-mesh, at points where the ground state's bands lie at or near their edges, and where its own levels pointed to a narrower gap. So a place that symmetry doesn't fix is usually taken from those bands, and is only rough.", "The change that spin–orbit coupling makes to the gap is from HSE06 made self-consistent with it.", "In our tests on 16 gaps under 4 eV, HSE06 with the coupling was 0.2 eV narrower than measured on average, and it can be 1 eV narrower in an ionic crystal.", "Coordinates of k are in the reciprocal axes of the conventional cell.", "The remaining notes are on the crystal's structure and ground state.", "Nearly all the compounds of Ra from which the hull is built are copies of like elements' compounds, so a missing competing phase is likelier than usual."], "structure": {"cell": {"a": 6.08, "b": 13.595, "c": 5.802}, "sites": [["Ra", "4c", 0, 0.116, 0.25], ["Bi", "4c", 0, 0.4286, 0.25], ["O", "8e", 0.2796, 0, 0], ["Br", "4c", 0, 0.7505, 0.25]], "relaxed_in": "r²SCAN+rVV10", "starting_structure": "a calculated one, made by putting other elements into a structure from the Materials Project or the Crystallography Open Database, with its cell estimated from like compounds, by learned potentials and a fit to DFT's volumes"}, "values": {"band_gap_eV": 4.08, "gap_type": "indirect", "valence_top_at": "zone-boundary point k = (0.5, 0.5, 0)", "conduction_bottom_at": "near k = (0.35, 0, 0)", "least_direct_gap_eV": 4.12, "least_direct_gap_at": "near k = (0.38, 0, 0)", "band_gap_with_spin_orbit_eV": 3.82, "least_direct_gap_with_spin_orbit_eV": 3.86}, "ground_state": {"method": "r²SCAN+rVV10", "program": "dft", "energy_above_hull_meV_per_atom": 0, "band_gap_eV": 3.41, "band_gap_with_spin_orbit_eV": 3.14, "magnetic_order": "none"}, "notes_on_the_results": {"notes": ["At their nearest, the two edges' k-points lie 0.28 Å⁻¹ apart."]}, "run_times": {"this_property": ["HSE06 single point with band energies, 2 runs (10 atoms): 8 s (3×3×3 k-mesh, bands at 4 k-points) and 14 s (36 k-points, bands at 6 k-points) on 16 vCPUs.", "HSE06+SOC single point with band energies (10 atoms, 3×3×3 k-mesh, bands at 4 k-points): 9.0 min on 32 vCPUs (AMD EPYC).", "Together these used 4.9 vCPU-hours."]}}